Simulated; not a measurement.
{"formula": "Sm5Ir2", "space_group": "C2/c", "property": "orbital make-up of the electronic states", "method": {"name": "r²SCAN, with Löwdin's projections of the states", "program": "our DFT code", "known_error": "In our tests on 61 crystals, our DFT code and VASP agreed within 0.05 eV on a centre and 1 point on a share nine times in ten, but another choice of orbitals often changes a share by 10 to 60% of itself, and typically moves a centre by 0.1 eV, or by 0.3 for an early metal's d and 0.7 for a metal's p."}, "notes": ["Our DFT code projects the states on free atoms' orbitals, made orthogonal by Löwdin's method, and our own script averages over energy, so counts and shares are approximate.", "A shell's centre is the mean energy of the middle 80% of its filled states, over all its element's atoms, and its marks are the means around their 10% and 90% points. Its count includes its share of the bonds, so a formally empty shell has one too.", "Energies are from the Fermi level, and states are counted down to −12 eV, or −17 for Sm 5d. A shell may have gaps between its marks, so its centre is a mean and needn't be a level. Weight in a distant band can pull a mark far out, and the centre too.", "Densities of states are of both spins, and are converged to about 5%, except beside narrow peaks and in dips. Those at the Fermi level are averaged over about 0.1 eV, so beside a steep edge they take in its tail.", "The rest of the states lies in shells that aren't named, such as most elements' outer s, or in no orbital, as between the atoms. Most metals' empty p shells aren't projected on, so their neighbours' counts and shares take in part of that weight.", "The d shell of Sm is wide enough to take in part of the neighbours' states, so its weight in the filled states and at the Fermi level can be too high.", "These states are calculated without spin–orbit coupling, which would split Ir 5d.", "The remaining notes are on the crystal's structure and ground state.", "Sm is calculated as trivalent, with its 4f electrons held in the core, so their moment and levels are left out. Its PAW file is pslibrary's, regenerated with an added f projector that was set by agreement with VASP.", "The ground state's values with spin–orbit coupling are our DFT code's without it, plus the changes that VASP finds in r²SCAN, since our DFT code can't add it with our PAW files that hold 4f electrons in the core."], "values": {"filled_shells": {"Sm 5d": {"electrons_per_atom": 2.1, "centre_eV": -1.9, "lower_mark_eV": -3.6, "upper_mark_eV": -0.2}, "Ir 5d": {"electrons_per_atom": 8.1, "centre_eV": -2.76, "lower_mark_eV": -3.3, "upper_mark_eV": -2.0}}, "states_at_the_fermi_level_per_eV_per_atom": 0.95, "mean_states_per_eV_per_atom_in_ranges_from_the_fermi_level": {"−1.5 to 0 eV": 0.65, "−0.3 to 0 eV": 0.9, "0 to 0.3 eV": 0.95, "0 to 1.5 eV": 1.04}, "shares_at_the_fermi_level_percent": {"Sm 5d": 76, "Ir 5d": 8, "the rest": 16}, "states_at_the_fermi_level_per_eV_per_atom_of_its_element": {"Sm 5d": 1.02, "Ir 5d": 0.25}}, "structure": {"cell": {"a": 16.268, "b": 6.631, "c": 7.231, "beta": 96.54}, "sites": [["Sm", "4e", 0, 0.0678, 0.25], ["Sm", "8f", 0.0923, 0.3862, 0.9168], ["Sm", "8f", 0.2183, 0.0659, 0.3185], ["Ir", "8f", 0.111, 0.2138, 0.5733]], "relaxed_in": "r²SCAN", "starting_structure": "a calculated one from the Materials Project"}, "ground_state": {"method": "r²SCAN", "program": "our DFT code", "energy_above_hull_meV_per_atom": 0, "magnetic_order_without_4f_moments": "none"}, "notes_on_the_results": {"notes": ["Within 1.5 eV of the Fermi level the density of states, per eV and atom and averaged over about 0.1 eV, is highest (1.38) at +1.45 eV. Within 1.5 eV of the Fermi level it is lowest (0.42) at −0.95 eV."]}, "run_times": {"this_property": ["Our DFT code, r²SCAN single point with density of states (14 atoms, 180 k-points, 1,089-point k-mesh for the density of states): 92 s on 16 vCPUs (AMD EPYC)."]}}